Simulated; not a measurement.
{"formula": "Ba3W2O9", "space_group": "R-3m", "property": "orbital make-up of the electronic states", "method": {"name": "r²SCAN, with Löwdin's projections of the states", "program": "our DFT code", "known_error": "In our tests on 61 crystals, our DFT code and VASP agreed within 0.05 eV on a centre and 1 point on a share nine times in ten, but another choice of orbitals often changes a share by 10 to 60% of itself, and typically moves a centre by 0.1 eV, or by 0.3 for an early metal's d and 0.7 for a metal's p."}, "notes": ["Our DFT code projects the states on free atoms' orbitals, made orthogonal by Löwdin's method, and our own script averages over energy, so counts and shares are approximate.", "A shell's centre is the mean energy of the middle 80% of its filled states, over all its element's atoms, and its marks are the means around their 10% and 90% points. Its count includes its share of the bonds, so a formally empty shell has one too.", "What a shell has below the lowest energy that is counted, as in the 2s bands of N, O and F, is left out, so its count can be short.", "Energies are from the valence-band top, and states are counted down to −12 eV, or −17 for Ba 5p. A shell may have gaps between its marks, so its centre is a mean and needn't be a level. Weight in a distant band can pull a mark far out, and the centre too.", "The shares of the highest filled and the lowest empty state are means over any states that are degenerate with them. Those within 0.3 eV can differ, since a flatter band nearby can outweigh that state.", "The rest of the states lies in shells that aren't named, such as most elements' outer s, or in no orbital, as between the atoms. Most metals' empty p shells aren't projected on, so their neighbours' counts and shares take in part of that weight.", "The empty d shell of Ba is projected on for the shares, and not for the counts.", "The d shell of Ba is wide enough to take in part of the neighbours' states, so its weight in the filled states can be too high.", "These states are calculated without spin–orbit coupling, which would split Ba 5p and W 5d.", "The remaining notes are on the crystal's structure and ground state.", "In a wide-gap oxide of Ti, V, Nb, Ta, Mo or W, the gap in r²SCAN is typically 0 to 15% below the measured edge of absorption, by our tests."], "structure": {"cell": {"a": 5.742, "c": 20.9}, "sites": [["Ba", "3a", 0, 0, 0], ["Ba", "6c", 0, 0, 0.2122], ["W", "6c", 0, 0, 0.3944], ["O", "9e", 0.5, 0, 0], ["O", "18h", 0.1584, 0.8416, 0.5624]], "relaxed_in": "r²SCAN", "starting_structure": "a calculated one from the Open Quantum Materials Database"}, "values": {"filled_shells": {"Ba 5p": {"electrons_per_atom": 5.9, "centre_eV": -10.32, "lower_mark_eV": -10.8, "upper_mark_eV": -8.7}, "W 5d": {"electrons_per_atom": 3.1, "centre_eV": -3.92, "lower_mark_eV": -5.0, "upper_mark_eV": -2.9}, "O 2p": {"electrons_per_atom": 5.0, "centre_eV": -2.07, "lower_mark_eV": -4.5, "upper_mark_eV": -0.4}}, "shares_within_0.3_eV_of_the_valence_band_top_percent": {"O 2p": 97, "Ba 5d": 2, "the rest": 1}, "shares_within_0.3_eV_of_the_conduction_band_bottom_percent": {"W 5d": 64, "O 2p": 25, "Ba 5d": 6, "the rest": 6}, "shares_of_the_highest_filled_state_percent": {"O 2p": 98, "the rest": 1}, "shares_of_the_lowest_empty_state_percent": {"W 5d": 66, "O 2p": 21, "Ba 5d": 6, "the rest": 7}}, "ground_state": {"method": "r²SCAN", "program": "our DFT code", "energy_above_hull_meV_per_atom": 0, "magnetic_order": "none"}, "notes_on_the_results": {"notes": ["The highest energy at which Ba 5p holds most of the states is −9.64 eV, and the next band begins 4.60 eV above that."]}, "run_times": {"this_property": ["Our DFT code, r²SCAN single point with density of states, 2 runs (14 atoms, 5×5×5 k-mesh, 12×12×12 k-mesh for the density of states): 17 to 18 s each on 16 vCPUs (AMD EPYC).", "Of these, the runs added for the analysis of the shells (methods run: r²SCAN) used 4.8 vCPU-minutes.", "Of these, the runs added for the analysis of the band edges (methods run: r²SCAN) used 4.5 vCPU-minutes.", "A calculation may also rest on runs that weren't added for it."]}}